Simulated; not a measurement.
{"formula": "ZnSe", "space_group": "F-43m", "property": "the elastic constants, and the bulk, shear and Young's moduli", "method": {"name": "small strains, starting from the crystal as relaxed in AM05", "program": "VASP 6.6.1", "run_in": "AM05", "as_run": ["VASP strained the relaxed crystal, in AM05."], "in_general": "The cell is strained slightly along each independent direction, its atoms are relaxed, and the elastic constants are read from the stresses, in the ground state's own method and magnetic order. The moduli are Hill's means for a dense polycrystal at 0 K. They say how a perfect crystal gives at first, and nothing of when it yields or breaks. Our DFT code, VASP or ABINIT gives the forces and stresses, and our own scripts fit the constants to them. Outside our DFT code they also relax the atoms, and they correct VASP's stress for its cutoff."}, "notes": ["VASP strained the relaxed crystal, in AM05."], "values": {"bulk_modulus_in_GPa": 62, "shear_modulus_in_GPa": 29, "Young's_modulus_in_GPa": 76}, "structure": {"cell": {"a": 5.654}, "sites": [["Zn", "4a", 0, 0, 0], ["Se", "4c", 0.25, 0.25, 0.25]], "relaxed_in": "AM05", "starting_structure": "a measured one from the Crystallography Open Database"}, "notes_on_the_results": {"notes": ["Elastic constants in GPa (atoms relaxed under strains of about 1%): C₁₁ = 86.6, C₁₂ = 49.4, C₄₄ = 40.1.", "A polycrystal, by Hill's mean: bulk modulus 61.8 GPa, shear modulus 29.5 GPa, Young's modulus 76.3 GPa, Poisson's ratio 0.29."]}, "run_times": {"this_calculation": ["The learned potential PET-OMat, finite-difference Hessian to precondition DFT's relaxation, 2 runs (2 atoms): 7 to 8 s each on 4 vCPUs (AMD EPYC).", "VASP, AM05 relaxation in a fixed cell for the elastic constants, 2 runs (2 atoms, 432 k-points, 3 steps): 26 to 27 s each on 16 vCPUs (AMD EPYC).", "Together these used 15 vCPU-minutes."]}}